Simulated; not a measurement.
{"formula": "Co(HSeO3)2·2H2O", "space_group": "P2_1/c", "property": "lattice thermal conductivity", "of": {"temperature_K": 300}, "method": {"name": "the phonons' Boltzmann equation with three-phonon, four-phonon and isotope scattering but none by spins, and wave-like tunnelling between branches, on forces from r²SCAN+U+rVV10", "program": "The DFT code, phono3py 4.13 and FourPhonon 1.3, with our own scripts for the force constants", "known_error": "In our tests near 300 K, some in PBEsol, crystals that were too anharmonic for this method or had imaginary modes came out at 0.3 to 4 times the measured value."}, "notes": ["The crystal is taken as perfectly ordered, and any mixing of its elements on one kind of site, as in a solid solution, would usually lower the conductivity, and greatly if their masses differ widely.", "The forces are those of the ferromagnetic state that was calculated, at 0 K. Heat that the spins carry is left out, and so is their scattering of phonons. That scattering would lower the lattice's part, above all where the spins are disordered. In our test at 300 K, MnF₂, MnO and MnTe, and NiO and Fe₂O₃ with a U, came out at 0.7 to 1.4 times their measured conductivities, but Cr₂O₃ at 3.4 times.", "An element's sites are numbered in the order in which the structure lists them.", "Wavevectors q are in the reciprocal axes of the conventional cell.", "The remaining notes are on the crystal's structure and ground state.", "In our tests on oxides, the gap in r²SCAN with a U missed measured ones by 0.5 eV on average, and was about as often too wide as too narrow.", "r²SCAN+U+rVV10 can choose the wrong magnetic order, or give one to a crystal that really has none."], "caution": "Some of these results are doubtful; see the notes after them.", "structure": {"cell": {"a": 7.067, "b": 6.795, "c": 8.318, "beta": 120.32}, "sites": [["Co", "2a", 0, 0, 0], ["H", "4e", 0.1178, 0.2149, 0.3746], ["H", "4e", 0.2089, 0.161, 0.5853], ["H", "4e", 0.5051, 0.0287, 0.2371], ["Se", "4e", 0.333, 0.7355, 0.39], ["O", "4e", 0.0795, 0.6794, 0.3447], ["O", "4e", 0.2008, 0.2324, 0.0034], ["O", "4e", 0.2896, 0.5669, 0.7545], ["O", "4e", 0.3451, 0.5452, 0.2441]], "relaxed_in": "r²SCAN+U+rVV10 (U = 2.3 eV on Co)", "starting_structure": "a calculated one from the Materials Project"}, "values": {"conductivity_W_per_m_K": null}, "ground_state": {"method": "r²SCAN+U+rVV10", "program": "dft", "energy_above_hull_meV_per_atom": 0, "magnetic_order": "ferromagnetic", "kind_of_order_is_decided_in_this_method": false}, "notes_on_the_results": {"notes": ["The conductivity isn't settled, since the calculation gives its phonons a mean width of 10.6% of their frequencies, which is too wide for the method, whose limit is 8%. That width may be the method's error, since the crystal has stiff bonds, with phonons up to 3555 cm⁻¹, and where such bonds swing, as in a molecular ion, this method can overstate four-phonon scattering. Without four-phonon scattering, whose calculated rates are unsure once they are so high, the mean width would be 3.0%. The fitted force constants give no imaginary phonon.", "Much of the heat would pass by tunnelling between modes, which this method overestimates in a crystal of weakly bound layers, chains or molecules. The solution itself came to 1.51 W/(m K), as a mean over directions. That and the figures below may be far off, and count as no values. In our tests, crystals that were too anharmonic mostly came out at 0.4 to 0.9 times their measured conductivities, but CuI at 4 times. The force constants were fitted to the forces in 70 randomly displaced supercells, with Born charges found by perturbation theory with PBEsol+U, on the crystal as relaxed in that, with a U of 3.32 eV on Co.", "By direction, the solution came to 1.72 W/(m K) along a, 1.28 along b and 1.93 along c, and its principal values are 1.21, 1.28 and 2.04. The lowest lies 21° from the normal to b and c. The lowest isn't settled, since much of it is tunnelling between modes, which this method overestimates across weakly bound layers or chains.", "The heat capacity is 2.37 MJ/(m³ K). In displacements as large as classical thermal motion's, the cubic forces are 19% of the harmonic ones. The strongest bonds set that figure, which says little of a loosely held atom. Over all the modes, most of which carry little heat, the phonons' widths are on average 10.6% of their frequencies, and would be 3.0% without four-phonon scattering. Four-phonon collisions make 33% of the scattering of those that carry the heat.", "Half of the heat is carried by phonons below 42 cm⁻¹, and nine tenths below 175, in a spectrum that reaches 3555 and whose widest gap runs from 1631 to 3180. Half is carried by free paths of over 10.0 nm, in modes that hold 0.64% of the heat capacity. Half is carried by phonons that are faster than 2.2 km/s, and half by those that live longer than 3.6 ps. These medians follow whichever modes still carry the heat, so more scattering can raise them.", "By frequency, in steps of 50 cm⁻¹ from zero, the shares of the heat are 67, 17, 4, 5, 2 and 1%, with 4% above 300. By branch, counted from the lowest at each wavevector, the first 6 carry 29, 26, 20, 3, 2 and 2%, and the other 96 together 19%.", "These are the 8 modes with the largest shares of the heat on this mesh of 175 wavevectors, each with its number of equivalent wavevectors, its frequency, speed and lifetime, and their joint share: branch 1 at q = (1/5, 0, −1/5), ×2, 22 cm⁻¹, 2.5 km/s, 17 ps, 3.9%; branch 1 at q = (0, 1/7, 1/5), ×4, 19 cm⁻¹, 2.2 km/s, 13 ps, 3.5%; branch 3 at q = (1/5, 0, 0), ×2, 42 cm⁻¹, 4.2 km/s, 5.4 ps, 3.4%; branch 2 at q = (1/5, 0, −1/5), ×2, 30 cm⁻¹, 2.9 km/s, 11 ps, 3.4%; branch 2 at q = (1/5, 1/7, −1/5), ×4, 33 cm⁻¹, 2.7 km/s, 7.9 ps, 3.2%; branch 2 at q = (0, 0, 1/5), ×2, 28 cm⁻¹, 2.9 km/s, 10 ps, 2.9%; branch 3 at q = (0, 0, 1/5), ×2, 33 cm⁻¹, 3.5 km/s, 6.9 ps, 2.8%; branch 3 at q = (1/5, 1/7, 0), ×4, 49 cm⁻¹, 3.7 km/s, 3.4 ps, 2.7%. The modes nearest Γ also stand for the longer waves that the mesh misses, so their shares, and those of the lowest frequencies, depend on the mesh. The four-phonon rates are sampled at random, so the lifetime and share of a mode that is scattered mostly that way can be far off.", "It would be 39% higher without four-phonon scattering, the same with one isotope of each element, and the same by relaxation times. Tunnelling between modes gives 48% of it, or 0.73 W/(m K), which is left out of the shares of the heat above. Our own correction for the longest sound waves, which phono3py's mesh samples poorly, gives 10% of the conductivity. In grains of 100 nm, whose walls scatter every phonon, it is 1.40 W/(m K), or 93% as much. That includes 0.73 W/(m K) of tunnelling, which was calculated again with the walls' scattering added to the modes' widths. Of the heat in those grains, tunnelling aside, half is carried below 44 cm⁻¹ and nine tenths below 187, and the lowest three branches carry 71%. Tunnelling isn't calculated again for the mean values without four-phonon scattering and with one isotope of each element, but is held at 0.73 W/(m K).", "By the fitted force constants, the lowest optical mode at Γ is 62 cm⁻¹, with 59% of its kinetic energy on Se and 40% on O (25% on O4 and 13% on O1); and the lowest mode of the waves that double the cell, at q = (1/2, 0, 0), is 38 cm⁻¹, with 47% of its kinetic energy on Se, 38% on O (12% on O1 and 11% on O4) and 13% on Co. Under 40 cm⁻¹ the fit can be off by tens of cm⁻¹, and can hide a weak instability. A mode can be low because its atoms are heavy, so these shares needn't show which atom is held most loosely.", "At 300 K its phonons are strongly damped. Heat then also shifts their frequencies, which is left out, and can change the value by a third or more. The widths and the four-phonon share may be too high, and the conductivity too low, since the crystal has stiff bonds, with phonons up to 3555 cm⁻¹, and where such bonds swing, as in a molecular ion, this method can overstate four-phonon scattering. Hydrogen's zero-point motion is large, and its effect on the force constants is left out. In our test, r²SCAN gave LiH 1.5 times its measured conductivity, and NaH 3 times a pressed pellet's.", "A separate calculation of its harmonic spectrum, by frozen waves, found no imaginary mode at its own wavevectors.", "The remaining notes are on the crystal's structure and ground state.", "The magnetic order is undecided, since the lowest states are too close to rank with confidence.", "The gap depends on the order: in r²SCAN+U+rVV10 and on the same k-points, another state, with opposed spins and no net moment, has a gap that is 0.17 eV wider."]}, "run_times": {"this_property": ["Drawing of randomly displaced supercells: 4 s on 4 vCPUs (AMD EPYC).", "r²SCAN+U+rVV10 single point, 74 runs (spin-polarised): from 25 s (102 atoms, 2 k-points) to 3.5 min (170 atoms, 4 k-points) on 16 vCPUs, summing to 87 min.", "PBEsol+U single point, 2 runs (34 atoms, 30 k-points, spin-polarised): 19 to 27 s each on 4 vCPUs (AMD EPYC).", "PBEsol+U search for the lowest filling of the orbitals (34 atoms, 8 k-points, spin-polarised, light settings): 59 s on 4 vCPUs (AMD EPYC).", "PBEsol+U relaxation, 2 runs (34 atoms, spin-polarised): 25 s (120 k-points, 2 steps) and 36 s (30 k-points, 13 steps) on 16 vCPUs (AMD EPYC).", "PBEsol+U single point with band energies, 2 runs (34 atoms, 120 k-points, spin-polarised): 19 s (bands at 5 k-points) and 39 s (bands at 85 k-points) on 16 vCPUs (AMD EPYC).", "PBEsol+U DFPT permittivity and Born charges with their ground state (34 atoms, 30 k-points, further k-points of its own for the field's response, spin-polarised): 2.0 min on 16 vCPUs (AMD EPYC).", "phono3py and FourPhonon, phonon Boltzmann transport with three-phonon scattering and randomly sampled four-phonon processes, after a fit of force constants to given forces (34 atoms, 175 three-phonon q-points): 26 min on 16 vCPUs (AMD EPYC).", "Together these used 31 vCPU-hours."]}}